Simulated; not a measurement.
{"formula": "SrLa3Fe", "space_group": "Pm-3m", "property": "magnetic moments under pressure", "method": {"name": "r²SCAN, from cells of slightly less and more volume with the shape and atoms relaxed, at 0 K", "program": "dft", "known_error": "In our tests of r²SCAN on three strongly magnetic metals, the net moment's fall with pressure was within 12% of the measured one in two of them, but three times too small in YFe₂, and in 29 crystals whose d ln m/d ln V was 1 or more, another meta-GGA found no magnetic order in half, and typically differed by a factor of two in the rest."}, "notes": ["The remaining notes are on the crystal's structure and ground state.", "r²SCAN puts the magnetic metals Cr, Fe and Co too low in energy beside many of their compounds, so one that has been made can seem unstable, most of all where that element is among its competing phases.", "r²SCAN can give a metal moments that are too large, or that the real one lacks, and can choose the wrong order."], "caution": "Some of these results are doubtful; see the notes after them.", "structure": {"cell": {"a": 5.684}, "sites": [["Sr", "1a", 0, 0, 0], ["La", "3c", 0, 0.5, 0.5], ["Fe", "1b", 0.5, 0.5, 0.5]], "relaxed_in": "r²SCAN", "starting_structure": "a calculated one from the Alexandria database"}, "values": {"log_moment_slope_with_log_volume": 1.68, "hydrostatic_bulk_modulus_GPa": 20.7}, "ground_state": {"method": "r²SCAN", "program": "dft", "energy_above_hull_meV_per_atom": 181, "magnetic_order": "antiferromagnetic"}, "notes_on_the_results": {"notes": ["With 2% less and more volume (steps of 0.02 in ln V), and the shape and atoms relaxed, in the same magnetic order, the pressure changes by +0.42 and −0.41 GPa, which is a bulk modulus of 20.7 GPa.", "The integral of the spin density's size, which is 0.81 μB per atom, changes by −3.41% when squeezed and by +3.30% when stretched, so d ln m/d ln V is 1.68.", "Its elastic constants didn't settle whether the structure is mechanically stable, and these results are for it with its symmetry kept."]}, "run_times": {"this_property": ["r²SCAN relaxation in a fixed cell, 3 runs (10 atoms, 6×6×6 k-mesh, spin-polarised, 1 step): 8 to 13 s each on 16 vCPUs, summing to 30 s."]}}